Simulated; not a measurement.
{"formula": "Mn3SnO8", "space_group": "P6_3mc", "property": "effective masses", "method": {"name": "r²SCAN+U without spin–orbit coupling or phonons, as the bare bands' conductivity masses, averaged over each edge's carriers at 300 K", "program": "The DFT code and BoltzTraP2 26.3.1"}, "notes": ["A carrier's mass is the harmonic mean over directions.", "The distance to the next band is the least at one k-point, among the states within 0.1 eV of the edge.", "A density-of-states mass is that of one band with both spins which would hold as many carriers.", "The moments are held in their order, which a real crystal may have lost at 300 K. Another order, even of nearly the same energy, can halve or double a heavy mass.", "These masses can depend strongly on the U, and with the same U two codes differed by a quarter in one of our tests. Real carriers in such a crystal may hop as small polarons, which are left out.", "Coordinates of k are in the reciprocal axes of the conventional cell.", "The remaining notes are on the crystal's structure and ground state.", "In our tests on oxides, the gap in r²SCAN with a U missed measured ones by 0.5 eV on average, and was about as often too wide as too narrow.", "r²SCAN+U can choose the wrong magnetic order, or give one to a crystal that really has none."], "caution": "Some of these results are doubtful; see the notes after them.", "structure": {"cell": {"a": 5.716, "c": 9.307}, "sites": [["Mn", "6c", 0.1676, 0.8324, 0], ["Sn", "2b", "1/3", "2/3", 0.2787], ["O", "2a", 0, 0, 0.1002], ["O", "2b", "1/3", "2/3", 0.8954], ["O", "6c", 0.1589, 0.8411, 0.3914], ["O", "6c", 0.483, 0.517, 0.1156]], "relaxed_in": "r²SCAN+U (U = 1.7 eV on Mn)", "starting_structure": "a calculated one from the Alexandria database"}, "values": {"electron_mass_mₑ": 1.4, "electron_masses_by_direction_mₑ": {"in the ab plane": 1.4, "along c": 1.4}, "electron_density_of_states_mass_mₑ": 2.4, "effective_density_of_conduction_states_at_300_K_per_cm3": 9.1e+19, "conduction_bottom_at": "near k = (0.43, 0, 0)", "distance_to_the_next_conduction_band_of_its_spin_eV": 0.04, "distance_to_the_conduction_bottom_of_the_other_spin_eV": 0.53, "hole_mass_mₑ": 7.2, "hole_masses_by_direction_mₑ": {"in the ab plane": 6.1, "along c": 11}, "hole_density_of_states_mass_mₑ": 7.2, "effective_density_of_valence_states_at_300_K_per_cm3": 4.8e+20, "valence_top_at": "K", "distance_to_the_next_valence_band_of_its_spin_eV": 0.0, "distance_to_the_valence_top_of_the_other_spin_eV": 0.17}, "ground_state": {"method": "r²SCAN+U", "program": "dft", "energy_above_hull_meV_per_atom": 65, "magnetic_order": "ferromagnetic"}, "notes_on_the_results": {"on_the_method": {"known_error": "We have no test on magnets or on bands as narrow as its holes', whose masses depend strongly on the functional and the U, and whose real carriers often hop as small polarons."}}, "run_times": {"this_property": ["r²SCAN+U single point with band energies, 5 runs (24 atoms, 196 k-points, spin-polarised): from 26 s (bands at 24 k-points) to 2.5 min (bands at 320 k-points) on 16 vCPUs (AMD EPYC), summing to 6.8 min.", "BoltzTraP2, band interpolation and Boltzmann transport (24 atoms, 16 bands, 248 irreducible k-points): 11 s on 4 vCPUs (AMD EPYC).", "Together these used 1.8 vCPU-hours."]}}